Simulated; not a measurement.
{"formula": "LaY2ScSe6", "space_group": "R3", "property": "Seebeck coefficient against doping and temperature", "of": {"carriers": "holes"}, "method": {"name": "Boltzmann equation at a constant relaxation time, on HSE06's bands with spin–orbit coupling, as our own script fitted them to its levels and r²SCAN's", "program": "The DFT code and BoltzTraP2 26.3.1", "known_error": "In our only tests with gaps over 1 eV in r²SCAN, on three oxides and TiCoSb, whose gaps reach 2.2 eV, it fell short of all 14 measured coefficients, typically by a third."}, "notes": ["BoltzTraP2 interpolated the bands from 164 k-points that symmetry leaves distinct, and misses further points near the edges by about 1 meV.", "Each mass is that of one parabolic band with as many holes and the same conductivity or Seebeck coefficient.", "The values without an axis are for grains of all orientations side by side.", "While one sign of carrier conducts, the coefficient depends on how the relaxation time changes with energy, and not on its length. The second set of values has scattering in proportion to the density of states, which in doped crystals missed measurements by more, nearly always falling short, and sometimes had the wrong sign.", "Doping only moves the Fermi level in the static crystal's bands, which is crude at 10²¹ per cm³. Phonon drag and polarons are left out, and whether the crystal can be so doped or so heated isn't calculated.", "The remaining notes are on the crystal's structure and ground state.", "The gap in r²SCAN+rVV10 is typically 20 to 30% too narrow, by our tests."], "values": {"net_doping_per_cm3": [1e+18, 1e+19, 1e+20, 1e+21], "seebeck_coefficient_microvolt_per_K": {"300 K": [446, 258, 128, 54], "600 K": [599, 404, 228, 101], "900 K": [685, 488, 297, 137]}, "seebeck_coefficient_with_scattering_by_density_of_states_microvolt_per_K": {"300 K": [356, 168, 36, -16], "600 K": [480, 284, 111, 5], "900 K": [564, 366, 178, 35]}, "seebeck_coefficient_by_axis_microvolt_per_K": {"a": {"300 K": [465, 278, 140, 41], "600 K": [606, 409, 227, 84], "900 K": [679, 481, 289, 123]}, "c": {"300 K": [424, 235, 108, 75], "600 K": [590, 396, 230, 124], "900 K": [694, 497, 310, 155]}}, "conductivity_over_relaxation_time_1e18_per_ohm_m_s": {"300 K": [0.037, 0.35, 2.7, 17], "600 K": [0.025, 0.24, 2.2, 15], "900 K": [0.018, 0.17, 1.7, 12]}, "conductivity_over_relaxation_time_by_axis_1e18_per_ohm_m_s": {"a": {"300 K": [0.029, 0.28, 2.5, 16], "600 K": [0.022, 0.22, 2.0, 13], "900 K": [0.016, 0.16, 1.5, 10]}, "c": {"300 K": [0.052, 0.48, 3.0, 21], "600 K": [0.03, 0.29, 2.5, 19], "900 K": [0.021, 0.21, 2.0, 16]}}, "fermi_level_below_the_valence_band_top_eV": {"300 K": [-0.07, 0.0, 0.08, 0.25], "600 K": [-0.22, -0.1, 0.04, 0.22], "900 K": [-0.41, -0.23, -0.04, 0.18]}, "conductivity_mass_in_electron_masses": {"300 K": [0.77, 0.81, 1.1, 1.6], "600 K": [1.1, 1.2, 1.3, 1.9], "900 K": [1.6, 1.6, 1.7, 2.3]}, "seebeck_mass_in_electron_masses": {"300 K": [0.69, 0.73, 1.1, 1.8], "600 K": [1.1, 1.2, 1.3, 1.8], "900 K": [1.5, 1.5, 1.5, 1.8]}, "highest_power_factor_over_relaxation_time_1e10_W_per_m_K2_s": {"300 K": 5.5, "600 K": 16, "900 K": 24}, "doping_at_that_power_factor_per_cm3": {"300 K": 3e+20, "600 K": 6e+20, "900 K": 7e+20}, "seebeck_coefficient_at_that_power_factor_microvolt_per_K": {"300 K": 88, "600 K": 128, "900 K": 158}, "with_a_coefficient_of_at_least_100_microvolt_per_K": {"highest_power_factor_over_relaxation_time_1e10_W_per_m_K2_s": {"300 K": 5.4}, "doping_at_that_power_factor_per_cm3": {"300 K": 2e+20}, "seebeck_coefficient_at_that_power_factor_microvolt_per_K": {"300 K": 100}}, "gap_of_these_bands_eV": 2.6}, "structure": {"cell": {"a": 7.167, "c": 19.195}, "sites": [["La", "3a", 0, 0, 0], ["Y", "3a", 0, 0, 0.2009], ["Y", "3a", 0, 0, 0.7089], ["Sc", "3a", 0, 0, 0.5116], ["Se", "9b", 0.0081, 0.3584, 0.7744], ["Se", "9b", 0.055, 0.6898, 0.2715]], "relaxed_in": "r²SCAN+rVV10", "starting_structure": "a calculated one from the Alexandria database"}, "ground_state": {"method": "r²SCAN+rVV10", "program": "dft", "energy_above_hull_meV_per_atom": 90, "magnetic_order": "none"}, "notes_on_the_results": {"notes": ["The bands are r²SCAN's, corrected by a fit to HSE06's own levels at 34 k-points. Near the edges the fit misses a point that is left out of it by about 4 meV, on average.", "The bands have a gap of 2.60 eV, against a gap of 2.13 eV in r²SCAN with spin–orbit coupling. HSE06 places f bands only roughly, so these results would be unreliable if the narrow f bands of La lay near a band edge, which this calculation doesn't tell.", "Within 0.3 eV of their top, the valence bands have maxima at Γ (one valley), at Γ (one valley, 0.10 eV lower) and at the zone-boundary point k = (0.5, 0, 0.5) (3 valleys, in one spin–orbit branch, 0.27 eV lower). Here k is in the reciprocal axes of the conventional cell. Valleys with a barrier of under 15 meV between them count as one. Where the coupling parts the spins, a valley that is named for a point may lie beside it.", "The highest power factor is sought among the dopings of 10¹⁷ to 10²¹ per cm³ that give the coefficient the carriers' own sign, and leave the Fermi level within 0.5 eV of the gap. At 300 K its coefficient is under 100 μV/K in size, so the carriers' own conduction of heat would leave a poor thermoelectric."]}, "run_times": {"this_property": ["r²SCAN single point, 2 runs (10 atoms): 13 s (50 k-points) and 26 s (162 k-points) on 4 vCPUs (AMD EPYC).", "r²SCAN single point with band energies, 3 runs (10 atoms, 50 k-points): from 14 s (bands at 15 k-points) to 25 s (bands at 41 k-points) on 4 vCPUs (AMD EPYC), summing to 57 s.", "r²SCAN+SOC single point with band energies, 7 runs (10 atoms, 50 k-points): from 15 s (bands at 4 k-points) to 78 s (bands at 63 k-points) on 16 vCPUs (Intel Xeon), summing to 4.0 min.", "Gaussian-process model of a hybrid's correction to the bands, 3 runs: 3 to 4 s each on 4 vCPUs (Intel Xeon), summing to 10 s.", "HSE06+SOC single point with band energies, 2 runs (10 atoms, 16 k-points, light settings): 5.9 min (bands at 12 k-points) and 12 min (bands at 18 k-points) on 16 vCPUs (Intel Xeon).", "BoltzTraP2, band interpolation and Boltzmann transport (10 atoms, 24 bands, 164 irreducible k-points): 7 s on 4 vCPUs (Intel Xeon).", "BoltzTraP2, band interpolation and search for valleys (10 atoms, 24 bands, 164 irreducible k-points): 3 s on 4 vCPUs (Intel Xeon).", "Together these used 6.0 vCPU-hours."]}}